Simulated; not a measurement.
{"material": "amorphous SiO₂/largely crystalline HfO₂ with an oxide layer of 75% Ca and 25% P", "family": "dipole layers between amorphous silica and largely crystalline hafnia", "design": {"dopant": "P", "codopant": "Ca", "share": 75}, "added_cations_1e14_per_cm2": {"Ca": 5.44, "P": 1.81}, "method": "Learned potentials made this structure. NEP89 quenched the two films, and PET-MAD relaxed them, and then, with every mass set to 25 u, melted the middle of the stack at 5000 K, held it at 3200 K for 4.5 ps, cooled it to 1400 K in 9 ps and then to 100 K, and relaxed it. r²SCAN at 500 eV (PAW, Γ point, dipole correction) then relaxed it for up to 12 steps, towards 0.12 eV/Å. Atoms tagged 0 stayed where the potentials put them, and those tagged 2 moved as one body. The undoped stacks' and crystalline oxides' values were calculated beforehand in the DFT code, with the same PAW files. A threshold shift is the vacuum step of a blank, which is the same stack with a layer of HfO₂, less this stack's. In trials with P alone, no chain of bonds joined the silica to the hafnia in 3 of 16 cells. The shift of such a cell is that of two separate faces with the oxide between them, and not of a bonded gate stack.", "check_against_measurements": "This method missed its check: for six elements, differences between mean shifts were 0.32 V off, where 0.25 was allowed and predicting no change gives 0.44. That supports a large change's direction, and not its size. The other quantities are unchecked. No measured shift was compared for Ca. No measured shift was compared for P.", "limits": "There is no silicon channel, gate metal or fixed charge, and the layer was put at the interface by hand. The potentials have no explicit long-range electrostatics. PET-MAD's energies favour large dipoles more than r²SCAN's do, so it probably exaggerates differences between layers. The slab's free faces can set its gap. The melt's height is fixed by an assumed volume for each oxide, which the added thickness mostly repeats.", "note": "This is one small glass. Its step scatters from glass to glass by 0.6 to 1.2 V, depending on the layer, so only the mean of many is a prediction. A state's shares are as the DFT code divides it among the atoms, and another division would give other shares.", "zero_of_the_shifts": "The blank only adds HfO₂ to HfO₂, which should shift nothing, yet its vacuum step lies 0.26 ± 0.05 V from that of the stack with no layer, for an unknown cause. So the zero of these shifts is unsure by about that much, and those from the blank were mostly more negative than the measured ones.", "threshold_shift_of_all_cells_V": {"mean": -0.69, "standard_error": 0.088, "cells": 128, "mean_from_the_stack_with_no_layer": -0.425}, "r2SCAN": {"vacuum_step_hafnia_less_silica_eV": -0.306, "slab_gap_eV": 4.107, "highest_filled_state_shares": {"Si": 0.04, "O": 0.94, "Hf": 0.01, "Ca": 0.01, "P": 0.0}, "lowest_empty_state_shares": {"Si": 0.25, "O": 0.68, "Hf": 0.0, "Ca": 0.07, "P": 0.0}, "threshold_shift_V": -0.942, "largest_force_left_eV_per_angstrom": 0.276, "dopants": {"Ca": {"effective_coordination_number": 4.13, "oxygen_bond_angstrom": 2.306, "share_of_its_oxygens_on_Si": 0.41, "share_of_its_oxygens_on_Hf": 0.55}, "P": {"effective_coordination_number": 3.94, "oxygen_bond_angstrom": 1.54, "share_of_its_oxygens_on_Si": 0.12, "share_of_its_oxygens_on_Hf": 0.5}}, "Si_O_Si_bridges": 44, "oxygens_on_one_Si": 9, "O_O_bonds": 0}, "structure_from_the_learned_potentials": {"cell_angstrom": [10.5, 10.5, 29.0], "elements": "Si O O O O O O Si O Si O O Si O Si Si O O O O O O O Si O Si Si Si O Si O O Si O Si O O O Si Si O O O O O O Si Si O O O O O O Si Si O O O O O Si Si O O O O Si O Si O Si Hf O O Hf O O Hf Hf Hf O O Hf O O Hf O O O O O O Hf Hf O O Hf O O O O O O O O Hf O O Hf O O Hf Hf O O Hf O O O O O O Hf O Hf O O O Hf O O O Hf Hf Hf Hf O O O O O Hf Hf O O Ca O O Ca O O O O P O O Ca O P Ca Ca Ca", "tags": "1110101010101110100110010101011000111110100101100001110011010011010000012111122211122211212122121112111211122212212212112221211112122121212122221111111111111111111", "positions_angstrom": [[7.278, 3.949, 11.825], [2.658, 10.131, 11.503], [0.046, 5.857, 13.435], [4.388, 4.452, 6.157], [1.519, 7.761, 12.135], [7.135, 4.186, 6.09], [4.932, 10.34, 10.457], [8.097, 5.47, 6.466], [7.998, 2.63, 12.349], [2.338, 1.19, 5.902], [6.737, 1.292, 9.88], [5.652, 2.505, 7.535], [5.832, 7.638, 9.756], [5.672, 3.823, 11.724], [1.09, 4.672, 13.923], [0.326, 8.301, 8.527], [6.411, 10.226, 12.473], [5.387, 7.601, 8.135], [7.51, 8.94, 7.068], [9.67, 4.846, 17.069], [2.427, 5.494, 14.255], [2.685, 3.723, 7.87], [7.8, 0.941, 7.659], [1.521, 4.087, 11.082], [9.202, 10.196, 5.513], [10.442, 3.489, 16.616], [0.176, 9.542, 5.844], [0.246, 6.669, 12.051], [9.549, 5.746, 5.765], [3.716, 0.706, 10.899], [7.044, 6.514, 9.972], [5.148, 8.707, 5.873], [6.307, 1.23, 8.306], [0.181, 9.492, 7.459], [1.6, 9.025, 11.066], [3.141, 4.182, 11.205], [9.462, 8.372, 9.367], [4.833, 7.485, 10.967], [7.342, 5.193, 9.172], [5.132, 10.328, 6.13], [7.672, 5.308, 12.676], [1.743, 5.409, 5.93], [5.978, 4.854, 8.371], [0.713, 5.527, 10.922], [0.517, 6.892, 7.737], [3.272, 1.585, 9.601], [4.19, 3.411, 12.216], [0.481, 6.482, 6.162], [0.49, 7.967, 5.377], [2.345, 2.781, 5.444], [3.814, 0.568, 5.584], [6.815, 8.93, 9.979], [1.614, 8.485, 9.53], [1.093, 3.61, 12.607], [2.765, 4.144, 6.299], [6.256, 7.944, 6.804], [7.861, 4.083, 10.27], [3.949, 1.79, 12.078], [8.501, 5.274, 8.041], [8.378, 10.304, 11.022], [6.557, 0.323, 5.467], [7.849, 10.387, 6.398], [6.566, 10.3, 10.853], [9.432, 7.619, 11.772], [1.267, 0.123, 5.272], [1.146, 2.995, 9.832], [5.297, 0.058, 7.755], [2.272, 2.344, 8.615], [1.971, 1.234, 7.485], [5.749, 4.013, 6.981], [7.004, 6.656, 6.186], [9.317, 9.001, 10.853], [9.876, 2.201, 23.292], [4.137, 2.308, 19.003], [6.769, 3.955, 20.022], [0.295, 5.588, 19.6], [0.965, 2.831, 17.744], [3.478, 3.95, 23.719], [2.036, 7.449, 22.197], [4.627, 5.698, 23.285], [3.197, 6.995, 18.297], [1.955, 7.568, 20.063], [4.875, 7.578, 19.23], [9.874, 5.701, 23.301], [5.876, 5.699, 21.7], [5.918, 0.448, 23.667], [0.259, 2.222, 19.679], [1.799, 3.844, 20.107], [8.727, 7.452, 23.728], [7.478, 0.058, 15.698], [8.73, 0.457, 23.727], [1.515, 0.438, 20.028], [8.728, 3.949, 23.723], [4.625, 9.196, 23.291], [0.699, 9.103, 19.551], [0.626, 9.194, 21.716], [3.127, 3.55, 16.395], [7.597, 3.96, 17.014], [7.764, 9.224, 18.017], [0.669, 3.952, 23.666], [5.113, 9.912, 17.93], [4.946, 1.044, 15.186], [9.708, 3.949, 19.705], [3.154, 9.197, 21.903], [7.306, 5.737, 17.925], [1.725, 5.581, 18.2], [5.558, 9.939, 16.005], [8.405, 2.202, 21.904], [0.67, 0.451, 23.666], [7.291, 7.451, 22.194], [7.225, 7.43, 20.13], [3.478, 7.449, 23.718], [9.877, 9.2, 23.303], [6.098, 5.86, 19.517], [8.404, 9.203, 21.916], [3.15, 5.699, 21.902], [8.486, 0.551, 17.456], [0.633, 2.2, 21.71], [4.241, 5.205, 18.838], [5.735, 4.103, 16.464], [0.624, 5.704, 21.714], [3.157, 2.198, 21.909], [5.919, 3.956, 23.666], [2.937, 3.73, 18.37], [3.479, 0.447, 23.722], [6.271, 9.125, 19.372], [0.639, 8.05, 15.839], [1.998, 8.799, 17.827], [9.224, 2.396, 16.496], [7.292, 0.452, 22.199], [6.811, 0.439, 20.112], [8.403, 5.702, 21.913], [5.918, 7.445, 23.662], [4.249, 4.887, 15.425], [7.289, 3.952, 22.194], [5.968, 2.174, 19.564], [4.625, 2.199, 23.298], [10.032, 7.417, 19.096], [5.879, 2.205, 21.715], [5.78, 5.753, 14.182], [0.668, 7.451, 23.675], [5.879, 9.195, 21.709], [2.04, 3.949, 22.193], [2.042, 0.448, 22.195], [10.444, 9.942, 17.368], [7.914, 6.931, 14.657], [6.841, 1.376, 13.922], [7.134, 2.095, 17.896], [3.687, 6.614, 16.41], [2.673, 7.766, 14.614], [0.197, 9.828, 11.204], [7.834, 4.39, 14.973], [9.431, 0.875, 19.222], [4.762, 8.652, 14.741], [7.326, 5.62, 14.211], [1.93, 10.208, 15.693], [0.646, 3.68, 15.137], [8.998, 1.891, 10.47], [4.053, 3.554, 13.799], [1.116, 9.289, 16.582], [2.953, 1.777, 15.009], [8.926, 7.23, 17.022], [5.87, 8.01, 12.935]]}, "structure_after_r2SCAN": {"cell_angstrom": [10.5, 10.5, 29.0], "elements": "Si O O O O O O Si O Si O O Si O Si Si O O O O O O O Si O Si Si Si O Si O O Si O Si O O O Si Si O O O O O O Si Si O O O O O O Si Si O O O O O Si Si O O O O Si O Si O Si Hf O O Hf O O Hf Hf Hf O O Hf O O Hf O O O O O O Hf Hf O O Hf O O O O O O O O Hf O O Hf O O Hf Hf O O Hf O O O O O O Hf O Hf O O O Hf O O O Hf Hf Hf Hf O O O O O Hf Hf O O Ca O O Ca O O O O P O O Ca O P Ca Ca Ca", "tags": "1110101010101110100110010101011000111110100101100001110011010011010000012111122211122211212122121112111211122212212212112221211112122121212122221111111111111111111", "positions_angstrom": [[7.023, 3.908, 11.778], [2.564, 10.091, 11.494], [-0.33, 5.732, 13.21], [4.388, 4.452, 6.157], [1.318, 7.692, 12.069], [7.135, 4.186, 6.09], [4.844, 10.215, 10.324], [8.097, 5.47, 6.466], [7.65, 2.596, 12.411], [2.338, 1.19, 5.902], [6.648, 1.266, 9.889], [5.652, 2.505, 7.535], [5.816, 7.595, 9.752], [5.434, 3.825, 11.508], [0.633, 4.495, 13.689], [0.326, 8.301, 8.527], [6.194, 10.217, 12.404], [5.387, 7.601, 8.135], [7.51, 8.94, 7.068], [9.172, 4.708, 16.884], [2.038, 5.187, 13.978], [2.685, 3.723, 7.87], [7.8, 0.941, 7.659], [1.303, 4.042, 10.944], [9.202, 10.196, 5.513], [9.832, 3.325, 16.312], [0.176, 9.542, 5.844], [0.021, 6.622, 11.914], [9.549, 5.746, 5.765], [3.67, 0.601, 10.841], [7.032, 6.487, 9.968], [5.148, 8.707, 5.873], [6.307, 1.23, 8.306], [0.181, 9.492, 7.459], [1.475, 9.007, 11.065], [2.895, 4.074, 11.214], [9.428, 8.388, 9.308], [4.774, 7.43, 10.915], [7.345, 5.167, 9.177], [5.132, 10.328, 6.13], [7.289, 5.256, 12.675], [1.743, 5.409, 5.93], [5.978, 4.854, 8.371], [0.568, 5.515, 10.78], [0.517, 6.892, 7.737], [3.227, 1.571, 9.613], [4.026, 3.328, 12.126], [0.481, 6.482, 6.162], [0.49, 7.967, 5.377], [2.345, 2.781, 5.444], [3.814, 0.568, 5.584], [6.83, 8.873, 10.019], [1.589, 8.491, 9.532], [0.635, 3.446, 12.337], [2.765, 4.144, 6.299], [6.256, 7.944, 6.804], [7.795, 4.054, 10.306], [3.974, 1.685, 12.003], [8.501, 5.274, 8.041], [8.268, 10.323, 11.061], [6.557, 0.323, 5.467], [7.849, 10.387, 6.398], [6.472, 10.281, 10.817], [9.242, 7.606, 11.673], [1.267, 0.123, 5.272], [1.047, 2.956, 9.694], [5.297, 0.058, 7.755], [2.272, 2.344, 8.615], [1.971, 1.234, 7.485], [5.749, 4.013, 6.981], [7.004, 6.656, 6.186], [9.156, 9.001, 10.784], [9.04, 2.017, 22.866], [3.347, 2.103, 18.658], [6.005, 3.766, 19.515], [-0.593, 5.296, 19.052], [0.347, 2.566, 17.371], [2.642, 3.766, 23.292], [1.199, 7.265, 21.77], [3.79, 5.514, 22.858], [2.383, 6.877, 18.006], [1.192, 7.469, 19.663], [4.067, 7.395, 18.938], [9.038, 5.516, 22.874], [5.04, 5.515, 21.273], [5.082, 0.264, 23.24], [-0.479, 1.926, 19.257], [0.888, 3.634, 19.686], [7.89, 7.268, 23.301], [6.902, -0.01, 15.283], [7.893, 0.273, 23.3], [0.842, 0.26, 19.644], [7.891, 3.765, 23.296], [3.789, 9.012, 22.864], [-0.137, 8.991, 19.148], [-0.211, 9.01, 21.289], [2.515, 3.427, 16.118], [7.07, 3.808, 17.076], [6.73, 9.124, 17.455], [-0.167, 3.768, 23.238], [4.174, 9.744, 17.677], [4.346, 0.876, 15.129], [8.798, 3.553, 19.113], [2.317, 9.013, 21.476], [6.754, 5.685, 17.702], [0.981, 5.413, 17.848], [5.04, 9.765, 15.884], [7.569, 2.018, 21.476], [-0.167, 0.266, 23.239], [6.455, 7.267, 21.767], [6.423, 7.305, 19.722], [2.642, 7.264, 23.291], [9.04, 9.016, 22.876], [5.313, 5.708, 19.121], [7.568, 9.019, 21.489], [2.314, 5.515, 21.475], [7.831, 0.355, 16.986], [-0.204, 2.015, 21.283], [3.432, 5.065, 18.565], [5.172, 3.946, 16.532], [-0.212, 5.519, 21.287], [2.32, 2.014, 21.482], [5.083, 3.771, 23.239], [2.205, 3.569, 18.068], [2.642, 0.263, 23.295], [5.394, 8.969, 19.046], [0.263, 7.797, 15.251], [1.149, 8.674, 17.422], [8.587, 2.27, 16.252], [6.456, 0.268, 21.772], [6.068, 0.259, 19.718], [7.567, 5.518, 21.486], [5.082, 7.261, 23.235], [3.802, 4.721, 15.328], [6.453, 3.768, 21.767], [5.19, 1.964, 19.146], [3.788, 2.015, 22.871], [9.28, 7.223, 18.723], [5.042, 2.021, 21.288], [5.3, 5.696, 14.107], [-0.168, 7.267, 23.248], [5.043, 9.011, 21.282], [1.204, 3.764, 21.766], [1.205, 0.264, 21.768], [9.511, 9.512, 16.6], [7.406, 6.89, 14.546], [6.082, 1.455, 13.796], [6.513, 1.809, 17.605], [3.11, 6.464, 16.166], [2.354, 7.534, 14.312], [0.072, 9.809, 11.167], [7.279, 4.35, 15.004], [8.935, 0.278, 18.791], [4.35, 8.53, 14.548], [6.831, 5.542, 14.173], [1.193, 10.148, 15.338], [0.026, 3.529, 14.841], [9.046, 1.885, 10.864], [3.956, 3.388, 13.716], [0.411, 9.069, 16.058], [2.381, 1.573, 14.897], [8.161, 7.247, 16.725], [5.722, 8.02, 12.899]]}, "run_times": ["melt and quench of 2 cells with the learned potential PET-MAD, 64 runs (163 atoms): 2,156 to 5,299 s each on 4 vCPUs (AMD EPYC, Intel Xeon).", "r²SCAN relaxation, 128 runs (163 atoms): 114 to 1,486 s each on 16 vCPUs (AMD EPYC, Intel Xeon).", "HSE06 single point, 4 runs (163 atoms): 415 to 686 s each on 16 vCPUs (AMD EPYC, Intel Xeon)."]}